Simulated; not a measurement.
{"what": "Modifying a surface, as before an etch: added Cl, on bare InP(110)", "coverage": "4 Cl atoms in the cell, which is 2.7 per nm², or 2/3 for each (1×1) cell of the unreconstructed face", "series": "The coverage changes, through 2, 4, 6, 8, 12, 16, 18 and 24 in the cell.", "method": "Plane-wave PAW DFT in our DFT code, with a smooth cutoff centred on 570 eV, a Γ-centred 3×3 mesh, a dipole correction, and Gaussian smearing of 0.02 eV, extrapolated to zero. Slabs and gases were relaxed in r²SCAN+rVV10. RPBE, rev-vdW-DF2 and HSE06 are single points on the r²SCAN+rVV10 structures and lattice, and of those only rev-vdW-DF2 has dispersion. The cell keeps the untreated lattice, so a modified layer can be strained. Energies have no zero-point, thermal or spin–orbit terms, and none is a barrier. Each slab's energy had a search for lower electronic states, spin-polarised ones included (a lighter one in HSE06). Each gas is the lowest of a few shapes, in each functional's own lowest spin, which needn't be the measured ground state.", "starting_surface": "In₃₀P₃₀, over 147.0 Å². The slab was cut from the bulk crystal, with 5 atomic layers and a bare, relaxed back. The lowest 2 are held.", "search": "Basin hopping with short anneals, on the learned potentials PET-MAD-XS and PET-MAD-S (1.6), which have no spin, tried 4,603 structures, with the added atoms on the surface, in its bonds and beneath it. From the lowest, 200 more were tried on another learned potential. The lowest structures on like materials, at a neighbouring coverage (after a further search) and with other added elements were also tried here, first on a learned potential. The structure shown was missed by this coverage's own search, and made from the lowest with another element in the added one's place. The surface's own atoms could move, but none was added or lost. A structure didn't count if a molecule had come off, if two like added atoms had bonded, if one lay among the held atoms, or if it stood over 6 Å above the starting top. DFT calculated 21 of them and relaxed 15, with PET-MAD-S choosing the optimiser's steps. The lowest in this cell needn't be the real surface's form, nor one that it can reach.", "known_errors": "This kind's check against measurements passed for structures, and missed for energies and levels. In r²SCAN+rVV10, 25 bond lengths of adatoms on metals, Si and Ge were off by a mean 1.3% (0.03 Å), and the commonest site was right in all 30 layers, though for I on Ni(100) the lowest structure was a rebuilt one, and not the measured overlayer. It overbound H, O, Cl and I on metals by a mean 12% of the bond to the free atom (0.41 eV in 14 cases, against a mark of 8%), and by 28% in the four with a halogen. On those 14, rev-vdW-DF2 erred by 12% and RPBE by 5%. They take the lowest calculated coverage, which can be below the measured one. In r²SCAN+rVV10, eight changes of a work function, ionisation energy or electron affinity were off by a mean 38% (0.51 eV, against a mark of 25%), and 11 of 12 measured signs were right. The largest error was 87% (2.6 eV), for O on diamond, where the search found a rebuilt layer that the real surface needn't have. No binding energy was checked on a semiconductor. Against nine measured enthalpies of reactions among main-group gases, the bare electronic energies were off by a mean 2% (0.16 eV) in r²SCAN+rVV10, 8% in RPBE, 5% in rev-vdW-DF2 and 2% in HSE06. Against four of tungsten's fluorides, which also lack spin–orbit coupling, r²SCAN+rVV10 overbound by a mean 7% (0.9 eV). Removal energies haven't been checked against measurements, and aren't etch rates. They can jump by several eV between coverages, with how well the hole heals. Of about 1,600 whose remaining atoms another calculation also reached, a fifth were over 10% lower with the rest in its lowest known form. RPBE's removal energies can be far below the others'. In one test each on Si, TiN and HfO₂, relaxing the slabs in RPBE at its own volume raised them by 1, 5 and 19% (up to 0.65 eV), which closed under a fifth of that difference. A second search, twice as hard and from another seed, ended over 0.05 eV a cell above or below the first in 3 of 78 plain overlayers, and in 33 of 76 rebuilt layers. Those 33 differed by a median 3% of the mean reaction energy (0.04 eV), and four by over 10%. On the same structures and one k-point, VASP differed from our DFT code by a mean 0.7% in both 173 reaction energies (0.01 eV) and 100 removal energies (0.03 eV). Lower structures can still have been missed. A rebuilt layer's shift of levels depends on the structure that its search ended in, which all the methods share. In 76 such layers a second search moved it by a mean 22% (0.24 eV) in r²SCAN+rVV10, and by up to 2 eV, with a change of sign. It moved 78 plain overlayers' shifts by a mean 4%, and seven of those by 0.05 to 0.5 eV.", "lowest_structure_in_r²SCAN+rVV10": "Back bonds broken in the cell: 4. Added atoms that lie beneath a neighbour: 0. Atoms other than H, N, O, S and halogens that lie over 1.2 Å from the starting places that they best match: 1 In (up to 3.5 Å; 1 lifted by over 1.5 Å, and at most 1.7) and 1 P (up to 3.1 Å). New bonds among the surface's own atoms: 2 P–P and 1 In–P.", "reaction_energies_eV (negative is downhill)": [{"reaction": "1/2 Cl₂(g) → Cl(surface)", "mean_from_the_starting_surface": {"r²SCAN+rVV10": -2.06, "RPBE": -1.61, "rev-vdW-DF2": -1.88, "HSE06": -1.81}, "methods_on_its_sign": "they agree", "mean_from_2_to_4_in_the_cell": {"r²SCAN+rVV10": -2.32, "RPBE": -1.77, "rev-vdW-DF2": -2.06, "HSE06": -2.06}}, {"reaction": "Cl(g) → Cl(surface)", "mean_from_the_starting_surface": {"r²SCAN+rVV10": -3.37, "RPBE": -2.9, "rev-vdW-DF2": -3.29, "HSE06": -3.12}, "methods_on_its_sign": "they agree"}, {"reaction": "HCl(g) → Cl(surface) + 1/2 H₂(g)", "mean_from_the_starting_surface": {"r²SCAN+rVV10": -1.1, "RPBE": -0.71, "rev-vdW-DF2": -1.01, "HSE06": -0.83}, "methods_on_its_sign": "they agree"}], "taking_off_an_atom": {"about": "The energy to take one atom of the surface into the gas, alone or with ligands from within 5 Å. PET-MAD-S ranked up to 12 unlike atoms that have enough within that reach, mostly with only their own and the nearest others, and DFT relaxed what the easiest of those left behind. That had no further search, so each value is an upper bound on its reaction's energy in this cell. A lone atom was taken from a modified site. Bonds and moves are net changes, since a like atom can drop into the hole. Only these products were tried.", "from_this_surface": [{"leaves_as": "InCl(g)", "its_unpaired_electrons_in_r²SCAN+rVV10": 0, "energy_eV": {"r²SCAN+rVV10": 2.67, "RPBE": 1.44, "rev-vdW-DF2": 2.06, "HSE06": 2.29}, "methods_on_the_sign": "they agree", "bonds_cut": {"In–P": 2, "In–Cl": 1}, "its_ligands": "It had 1 of its 1 ligand already.", "atoms_tried": 11, "largest_move_of_the_rest_Å": 0.61}, {"leaves_as": "InCl₃(g)", "its_unpaired_electrons_in_r²SCAN+rVV10": 0, "energy_eV": {"r²SCAN+rVV10": 5.3, "RPBE": 3.32, "rev-vdW-DF2": 4.66, "HSE06": 4.51}, "methods_on_the_sign": "they agree", "bonds_cut": {"In–P": 2, "In–Cl": 3}, "net_bonds_gained_by_the_rest": {"In–P": 1}, "its_ligands": "It had 2 of its 3 ligands, and took 1 from other atoms.", "atoms_tried": 1, "largest_move_of_the_rest_Å": 1.38}, {"leaves_as": "PCl₃(g)", "its_unpaired_electrons_in_r²SCAN+rVV10": 0, "energy_eV": {"r²SCAN+rVV10": 4.35, "RPBE": 2.78, "rev-vdW-DF2": 3.61, "HSE06": 3.66}, "methods_on_the_sign": "they agree", "bonds_cut": {"P–P": 2, "In–P": 1, "In–Cl": 4}, "net_bonds_gained_by_the_rest": {"In–P": 1}, "its_ligands": "It had none of its 3 ligands, and took 3 from other atoms.", "atoms_tried": 2, "largest_move_of_the_rest_Å": 2.26}], "from_the_starting_surface": [{"leaves_as": "In(g)", "its_unpaired_electrons_in_r²SCAN+rVV10": 1, "energy_eV": {"r²SCAN+rVV10": 5.54, "RPBE": 4.17, "rev-vdW-DF2": 4.62, "HSE06": 5.3}, "methods_on_the_sign": "they agree", "bonds_cut": {"In–P": 3}, "net_bonds_gained_by_the_rest": {"P–P": 2, "In–P": -2}, "atoms_tried": 2, "largest_move_of_the_rest_Å": 1.55, "with_the_rest_in_its_lowest_known_form": {"about": "Another calculation reached a lower structure of the remaining atoms, by taking InO off the surface with added O (1 in the cell). Getting there from this one may take several hops, which weren't calculated.", "energy_eV": {"r²SCAN+rVV10": 5.02, "RPBE": 3.9, "rev-vdW-DF2": 4.41, "HSE06": 4.75}}}]}, "the_modified_layer": {"about": "All in r²SCAN+rVV10, as means over each group. For the surface's own atoms, two numbers are the values before and after the modification. Bonds are judged by distance. A back bond joins two of the starting surface's atoms, other than H and terminal groups, and counts as broken once it's 25% longer or another atom has gone into it. ICOHP (more negative for a stronger covalent bond, and not a bond energy) and the bond order ICOBI come from our DFT code's own, still provisional projection, and compare only between bonds of the same elements. Bader's charges are left out where their basins are in doubt. Löwdin's depend on the projection, and show only trends.", "added_atoms": [{"atoms": "2 Cl, bonded to 2 In", "height_over_those_Å": 1.1, "Bader_charge_e": -0.63, "Löwdin_charge_e": -0.24, "Cl–In": {"length_Å": 2.56, "range_Å": [2.5, 2.64], "ICOHP_eV": -3.51, "ICOBI": 0.51}}, {"atoms": "2 Cl, bonded to 1 In", "height_over_those_Å": 1.95, "Bader_charge_e": -0.6, "Löwdin_charge_e": -0.32, "Cl–In": {"length_Å": 2.347, "ICOHP_eV": -5.67, "ICOBI": 0.86}}], "lowest_and_highest_added_atom_over_the_starting_top_Å": [-0.36, 3.14], "mean_distance_to_the_nearest_like_added_atom_Å": {"Cl": 3.82}, "the_surface's_atoms": [{"atoms": "2 In, bonded to 1 Cl of the added atoms", "rise_Å": 0.01, "Bader_charge_e": [0.9, 1.05], "change_of_Löwdin_charge_e": 0.05, "back_bonds_an_atom": {"before": 3.5, "kept": 3.0, "broken": 0.5}, "kept_back_bonds": {"to": "P", "length_Å": [2.538, 2.531], "ICOHP_eV": [-4.62, -4.6], "ICOBI": [0.831, 0.811]}}, {"atoms": "1 In, bonded to 2 Cl of the added atoms", "rise_Å": 0.4, "Bader_charge_e": [0.87, 1.21], "change_of_Löwdin_charge_e": 0.14, "back_bonds_an_atom": {"before": 3.0, "kept": 2.0, "broken": 1.0}, "kept_back_bonds": {"to": "P", "length_Å": [2.514, 2.521], "ICOHP_eV": [-4.81, -4.67], "ICOBI": [0.883, 0.825]}}, {"atoms": "1 lifted In, bonded to 2 Cl of the added atoms", "rise_Å": 1.7, "Bader_charge_e": [0.87, 1.26], "change_of_Löwdin_charge_e": 0.17, "back_bonds_an_atom": {"before": 3.0, "kept": 1.0, "broken": 2.0, "new": {"P": 1.0}}, "kept_back_bonds": {"to": "P", "length_Å": [2.509, 2.585], "ICOHP_eV": [-5.07, -4.26], "ICOBI": [0.967, 0.795]}}], "broken_back_bonds_in_the_cell": 4}, "levels_eV": {"about": "The edges are the highest filled and lowest empty levels on the mesh, from the vacuum over the top face. The whole slab's are often states of its untreated back, so the upper half's take only levels with a third or more of their weight above about the starting slab's middle, and can jump by 1 eV or more as a level crosses that share. They are a thin slab's, which may be surface states, and aren't the bulk's ionisation energy or electron affinity.", "edges": {"r²SCAN+rVV10": {"before": {"whole_slab": [-5.41, -4.01], "upper_half": [-5.41, -4.01]}, "after": {"whole_slab": [-6.28, -4.91], "upper_half": [-6.28, -4.9]}}, "HSE06": {"before": {"whole_slab": [-5.6, -3.83], "upper_half": [-5.6, -3.83]}, "after": {"whole_slab": [-6.52, -4.78], "upper_half": [-6.52, -4.77]}}}, "rise_of_the_vacuum_level_over_the_held_atoms'_potential": {"r²SCAN+rVV10": 1.01, "RPBE": 1.0, "rev-vdW-DF2": 0.98, "HSE06": 1.06}}, "other_structures": {"others_that_r²SCAN+rVV10_relaxed_to_within_0.01_to_0.2_eV_a_cell": 0, "some_with_other_sites_or_bonds (which needn't be the next lowest)": [{"r²SCAN+rVV10_energy_above_this_one_eV_a_cell": 0.72, "added_atoms": "2 Cl bonded to 1 In; 1 Cl bonded to 1 In and 1 P; 1 Cl bonded to 2 In. Broken bonds of the surface's own: 2. New ones: 1."}, {"r²SCAN+rVV10_energy_above_this_one_eV_a_cell": 0.88, "added_atoms": "2 Cl bonded to 2 In; 1 Cl bonded to 1 In; 1 Cl bonded to 1 In and 1 P. Broken bonds of the surface's own: 2. New ones: 1."}, {"r²SCAN+rVV10_energy_above_this_one_eV_a_cell": 1.45, "added_atoms": "2 Cl bonded to 1 In; 2 Cl bonded to 1 P. Broken bonds of the surface's own: 0."}]}, "structure": {"about": "Relaxed in r²SCAN+rVV10, in Cartesian Å, and without its 36 deepest atoms.", "cell": [[12.486, 0.0, 0.0], [0.0, 11.772, 0.0], [0.0, 0.0, 28.0]], "added": ["Cl 0.66 8.99 13.92", "Cl 8.74 10.55 12.34", "Cl 3.91 10.33 12.32", "Cl 10.04 1.76 10.42"], "others": ["In 1.53 9.59 11.83", "P 6.14 1.70 10.85", "P 10.42 7.59 10.85", "P 6.27 7.61 10.81", "P 1.85 1.25 10.62", "In 8.00 0.08 10.53", "P 2.06 7.41 10.50", "P 0.33 11.43 10.47", "In 4.15 0.24 10.39", "In 8.34 6.36 10.15", "In 4.31 6.27 10.12", "In 12.34 6.24 10.09", "In 10.47 8.91 8.63", "In 6.18 2.85 8.61", "In 1.98 2.75 8.57", "P 4.06 4.33 8.53", "In 6.30 8.83 8.53", "P 0.16 10.33 8.52", "P 8.36 10.35 8.50", "P 8.20 4.47 8.47", "P 4.22 10.30 8.46", "P 12.46 4.35 8.46", "In 2.17 8.80 8.32", "In 10.28 3.07 8.30"]}, "run_times": ["r²SCAN+rVV10 relaxation of the starting surface in our DFT code, with other functionals' single points (60 atoms): 1,436 s on 16 vCPUs (AMD EPYC 9755).", "r²SCAN+rVV10 relaxations of a gas in our DFT code, with other functionals' single points, 8 runs (1 to 4 atoms): 29 to 690 s each on 8 vCPUs (AMD EPYC, Intel Xeon).", "relaxations with the treatment undone, on the learned potential PET-MAD-S (1.6): 27 s on 16 vCPUs (AMD EPYC 9755).", "r²SCAN+rVV10 relaxations of the surfaces that products leave behind, in our DFT code, with other functionals' single points (59 atoms): 3,367 s on 16 vCPUs (AMD EPYC).", "HSE06 single points in our DFT code, from r²SCAN+rVV10's states (59 atoms): 3,872 s on 32 vCPUs (AMD EPYC 9755).", "basin hopping on the learned potentials PET-MAD-XS and PET-MAD-S (1.6), 4 runs (64 atoms): 390 to 679 s each on 16 vCPUs (AMD EPYC, Intel Xeon).", "random changes to structures, with no calculation: 5 s on 4 vCPUs (AMD EPYC).", "relaxations with a learned potential, and not DFT, 5 runs (64 atoms): 1 to 20 s each on one shared H100.", "r²SCAN+rVV10 relaxations of a coverage's candidates in our DFT code, with other functionals' single points, 2 runs (64 atoms): 812 to 5,919 s each on 16 vCPUs (AMD EPYC, Intel Xeon).", "r²SCAN+rVV10 relaxations of the surfaces that products leave behind, in our DFT code, with other functionals' single points (60 atoms): 4,893 s on 32 vCPUs (Intel Xeon).", "HSE06 single points in our DFT code, from r²SCAN+rVV10's states (60 atoms): 139 s on one H100.", "a look for atoms to remove, on the learned potential PET-MAD-S (1.6): 49 s on 32 vCPUs (AMD EPYC 9755)."]}